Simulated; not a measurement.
{"formula": "CsWCl6", "space_group": "R-3", "property": "orbital make-up of the electronic states", "method": {"name": "r²SCAN+U+rVV10 (U = 3 eV on W), with Löwdin's projections of the states", "program": "our DFT code", "known_error": "In our tests on eleven compounds of Cr to Ni, VASP's U, which acts on other orbitals than our DFT code's, gave the d states 1 to 9 points more of the valence edge, in one made the lowest empty state another band's, and moved the d states' centre up by up to 0.4 eV and the anion's p down by up to 0.6 in the five where those were compared, while another choice of orbitals often changes a share by 10 to 60% of itself."}, "notes": ["Our DFT code projects the states on free atoms' orbitals, made orthogonal by Löwdin's method, and our own script averages over energy, so counts and shares are approximate.", "A shell's centre is the mean energy of the middle 80% of its filled states, over all its element's atoms, and its marks are the means around their 10% and 90% points. Its count includes its share of the bonds, so a formally empty shell has one too.", "Energies are from the valence-band top, and states are counted down to −17 eV. A shell may have gaps between its marks, so its centre is a mean and needn't be a level. Weight in a distant band can pull a mark far out, and the centre too.", "The U lowers the filled states of the shell that it acts on and raises the empty ones, so these figures depend on its size.", "The shares of the highest filled and the lowest empty state are means over any states that are degenerate with them. Those within 0.3 eV can differ, since a flatter band nearby can outweigh that state.", "The rest of the states lies in shells that aren't named, such as most elements' outer s, or in no orbital, as between the atoms. Most metals' empty p shells aren't projected on, so their neighbours' counts and shares take in part of that weight.", "The empty d shell of Cs isn't projected on, so the other atoms' shares take in part of that weight.", "These states are calculated without spin–orbit coupling, which would split Cs 5p and W 5d.", "The remaining notes are on the crystal's structure and ground state.", "The magnetic orders were compared without spin–orbit coupling, which is strong on W, and can change which is lowest.", "r²SCAN+U+rVV10 can choose the wrong magnetic order, or give one to a crystal that really has none.", "A U can give moments to a compound with one d electron that really has none, as it does the metal SrVO₃, and VO₂, whose ions really pair.", "With a U, an order of the d orbitals can distort a crystal far more than it really does."], "caution": "The crystal's structure or ground state is in some doubt; see the notes after the results.", "structure": {"cell": {"a": 9.378, "c": 8.769}, "sites": [["Cs", "3a", 0, 0, 0], ["W", "3b", 0, 0, 0.5], ["Cl", "18f", 0.0507, 0.225, 0.6532]], "relaxed_in": "r²SCAN+U+rVV10 (U = 3 eV on W)", "starting_structure": "a calculated one from the Alexandria database"}, "values": {"filled_shells": {"Cs 5p": {"electrons_per_atom": 6.0, "centre_eV": -6.71, "lower_mark_eV": -6.8, "upper_mark_eV": -6.1}, "W 5d": {"electrons_per_atom": 4.1, "centre_eV": null, "lower_mark_eV": null, "upper_mark_eV": -1.3}, "Cl 3p": {"electrons_per_atom": 5.4, "centre_eV": -2.43, "lower_mark_eV": -4.5, "upper_mark_eV": -1.1}}, "shares_within_0.3_eV_of_the_valence_band_top_percent": {"Cl 3p": 57, "W 5d": 40, "the rest": 3}, "shares_within_0.3_eV_of_the_conduction_band_bottom_percent": {"W 5d": 66, "Cl 3p": 31, "the rest": 3}, "shares_of_the_highest_filled_state_percent": {"Cl 3p": 57, "W 5d": 40, "the rest": 4}, "shares_of_the_lowest_empty_state_percent": {"W 5d": 67, "Cl 3p": 29, "the rest": 3}}, "ground_state": {"method": "r²SCAN+U+rVV10", "program": "our DFT code", "energy_above_hull_meV_per_atom": 8, "magnetic_order": "antiferromagnetic"}, "notes_on_the_results": {"notes": ["Part of W 5d lies far down, among the s bands, which pull its lower mark down to −10.4 eV, and can pull its centre too, which comes out at −4.19 eV, so neither is given as a value.", "The highest energy at which Cs 5p holds most of the states is −6.64 eV, and the next band begins 1.45 eV above that.", "The remaining notes are on the crystal's structure and ground state.", "The crystal's relaxation began in space group R-3m with 8 atoms in the primitive cell, and didn't keep that symmetry.", "The crystal lies 8 meV per atom above another structure of this formula, a measured one (COD 1527332) in space group C2/c.", "The electrons with a U may settle in several states, and this is the lowest that a search found in this cell.", "The gap in r²SCAN+U+rVV10 may be too narrow, but a U on Mo or W can also open a gap in a crystal that is really a metal."]}, "run_times": {"this_property": ["Our DFT code, r²SCAN+U+rVV10 single point with density of states (16 atoms, 4×4×4 k-mesh, 8×8×8 k-mesh for the density of states, spin-polarised): 2.2 min on 16 vCPUs (Intel Xeon)."]}}